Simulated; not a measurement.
{"formula": "HfGe2", "space_group": "Fddd", "property": "plasma frequency and Fermi velocity", "method": {"name": "r²SCAN", "program": "The DFT code and BoltzTraP2 26.3.1", "known_error": "In our tests on 28 metals, its plasma frequencies missed the measured ones by 13% in the median and were mostly too high, most of all in the magnets Fe and FeSn, at 1.7 and 2.6 times the measured."}, "notes": ["BoltzTraP2 interpolated the bands from 828 irreducible k-points. The sums over the Fermi surface are at 300 K, without spin–orbit coupling. The plasma frequency is Drude's, unscreened. All electrons are taken to have one mean free path λ, which isn't calculated. Correlations that make electrons heavier are left out."], "structure": {"origin_choice": 2, "cell": {"a": 5.217, "b": 8.911, "c": 9.076}, "sites": [["Hf", "8a", 0.125, 0.125, 0.125], ["Ge", "16f", 0.125, 0.4638, 0.125]], "relaxed_in": "r²SCAN", "starting_structure": "a guess, made by putting other elements into a known structure and scaling its cell"}, "values": {"plasma_frequency_eV": 5.99, "rms_fermi_velocity_1e5_m_per_s": 8.73, "resistivity_times_mean_free_path_1e-16_ohm_m2": 12.5, "lowest_plasma_frequency_eV": 5.75, "highest_plasma_frequency_eV": 6.29, "resistivity_times_mean_free_path_along_best_axis_1e-16_ohm_m2": 10.7, "resistivity_times_mean_free_path_along_worst_axis_1e-16_ohm_m2": 14.3}, "ground_state": {"method": "r²SCAN", "program": "dft", "energy_above_hull_meV_per_atom": 48, "magnetic_order": "none"}, "notes_on_the_results": {"notes": ["The plasma frequency is 6.29 eV along a, 5.91 along b and 5.75 along c, with a root mean square of 5.99. On their own k-mesh, these sums have 0.32 states per eV and atom at the Fermi level.", "The resistivity times λ is 10.7 × 10⁻¹⁶ Ω m² along a, 13.2 along b and 14.3 along c, with a harmonic mean of 12.5.", "The remaining notes are on the crystal's structure and ground state.", "The crystal lies 48 meV per atom above another structure of this formula, a measured one (COD 2310673) in space group Cmcm."]}, "run_times": {"this_property": ["r²SCAN single point with band energies (6 atoms, 432 k-points, bands at 125 k-points): 14 s on 4 vCPUs (AMD EPYC).", "r²SCAN single point with band energies, 4 runs (6 atoms, 432 k-points): from 8 s (bands at 343 k-points) to 14 s (bands at 828 k-points) on 16 vCPUs (AMD EPYC), summing to 43 s.", "BoltzTraP2, band interpolation and Boltzmann transport, 3 runs (6 atoms, 4 bands): from 7 s (125 irreducible k-points) to 9 s (828 irreducible k-points) on 4 vCPUs (AMD EPYC), summing to 24 s.", "Together these used 14 vCPU-minutes."]}}